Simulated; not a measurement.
{"series": "Core levels after adsorption of oxidants on bare α-Al₂O₃(0001)", "what_changes": "the oxidant", "about": "These values are gathered from the members' own records, and the series may have further members that aren't given here. A pair of members is compared in the methods that have both. The methods disagree on it if two put it in opposite orders, each by more than any stated margin, and it's otherwise too close to tell if one is within that margin. Signs are counted likewise. A percentage is null where the mean size is within the margin. Agreement between methods doesn't show that they're right.", "quantities": [{"quantity": "O 1s binding energy from the clean face's vacuum level, in eV", "methods_and_checks": ["Plane-wave PAW DFT in VASP 6.6.1, as the difference of total energies with and without a core hole, corrected on a surface for the hole's periodic images. Each functional takes the same structure, which r²SCAN+rVV10 in our DFT code relaxed, mostly from a learned potential's proposal. Each element's binding energies are tied to one measured line, so the functionals' agreement on their size shows little, and it's their changes between members that test them. The runs have a frozen core, and on our test molecules r²SCAN's 2p shifts of Al, Si, P and S were on average 6 to 7% larger than all-electron PySCF's, by up to 0.6 eV, and some metals' were off by as large a share or more. A small shift whose initial- and final-state parts nearly cancel can be off by a larger one. A member with unlike atoms of an element gives the sort that its note names. Unless the quantity names an element, that atom can be of another element from one member to the next, as the one that binds comes first. Outside metals each face has its own zero, its vacuum level, so a change of binding energy between faces includes that of their potentials, and spectra wouldn't show it as it stands. Members can differ in their site and coverage, and their own records have the known errors."], "members": [{"member": "H2O", "note": "1s of O in H2O, bonded to 2 H, and to Al of the surface", "r²SCAN": 541.04, "HSE06": 541.05, "PBEsol": 540.9}, {"member": "H2O2", "note": "1s of O in H2O2, bonded to H and O, and to Al of the surface; its own record has a doubt. Its energy was slow to settle, probably as electrons drifted into a level that the hole pulls down, so every functional's value may include some or all of that transfer. Its values, but for PBEsol's, are from a second start, which stops sooner, with less transfer of electrons, and where a transfer is real the first may be the better.", "HSE06": 540.87, "PBEsol": 540.69}, {"member": "N2O", "note": "1s of O in N2O, bonded to N, and to Al of the surface; its own record has a doubt. Its energy was slow to settle, probably as electrons drifted into a level that the hole pulls down, so every functional's value may include some or all of that transfer. Its values, but for PBEsol's, are from a second start, which stops sooner, with less transfer of electrons, and where a transfer is real the first may be the better.", "HSE06": 541.78, "PBEsol": 541.62}, {"member": "CO2", "note": "1s of O in CO2, bonded to C, and to Al of the surface", "r²SCAN": 538.22, "HSE06": 538.17, "PBEsol": 538.23}]}, {"quantity": "shift of the named atom's line from the free molecule's, in eV", "methods_and_checks": ["Plane-wave PAW DFT in VASP 6.6.1, as the difference of total energies with and without a core hole, corrected on a surface for the hole's periodic images. Each functional takes the same structure, which r²SCAN+rVV10 in our DFT code relaxed, mostly from a learned potential's proposal. Each element's binding energies are tied to one measured line, so the functionals' agreement on their size shows little, and it's their changes between members that test them. The runs have a frozen core, and on our test molecules r²SCAN's 2p shifts of Al, Si, P and S were on average 6 to 7% larger than all-electron PySCF's, by up to 0.6 eV, and some metals' were off by as large a share or more. A small shift whose initial- and final-state parts nearly cancel can be off by a larger one. A member with unlike atoms of an element gives the sort that its note names. Unless the quantity names an element, that atom can be of another element from one member to the next, as the one that binds comes first. Outside metals each face has its own zero, its vacuum level, so a change of binding energy between faces includes that of their potentials, and spectra wouldn't show it as it stands. Members can differ in their site and coverage, and their own records have the known errors."], "members": [{"member": "H2O", "note": "1s of O in H2O, bonded to 2 H, and to Al of the surface; counted from free H2O's O bonded to 2 H", "r²SCAN": 1.14, "HSE06": 1.15, "PBEsol": 1.0}, {"member": "H2O2", "note": "1s of O in H2O2, bonded to H and O, and to Al of the surface; counted from free H2O2's O bonded to H and O; its own record has a doubt. Its energy was slow to settle, probably as electrons drifted into a level that the hole pulls down, so every functional's value may include some or all of that transfer. Its values, but for PBEsol's, are from a second start, which stops sooner, with less transfer of electrons, and where a transfer is real the first may be the better.", "PBEsol": -0.28}, {"member": "N2O", "note": "1s of O in N2O, bonded to N, and to Al of the surface; counted from free N2O's O bonded to N; its own record has a doubt. Its energy was slow to settle, probably as electrons drifted into a level that the hole pulls down, so every functional's value may include some or all of that transfer. Its values, but for PBEsol's, are from a second start, which stops sooner, with less transfer of electrons, and where a transfer is real the first may be the better.", "HSE06": 0.1, "PBEsol": -0.2}, {"member": "CO2", "note": "1s of O in CO2, bonded to C, and to Al of the surface; counted from free CO2's O bonded to C", "r²SCAN": -3.22, "HSE06": -3.25, "PBEsol": -3.19}]}, {"quantity": "shift from the substrate's own line, of a surface atom that the species has changed, in eV", "methods_and_checks": ["Plane-wave PAW DFT in VASP 6.6.1, as the difference of total energies with and without a core hole, corrected on a surface for the hole's periodic images. Each functional takes the same structure, which r²SCAN+rVV10 in our DFT code relaxed, mostly from a learned potential's proposal. Each element's binding energies are tied to one measured line, so the functionals' agreement on their size shows little, and it's their changes between members that test them. The runs have a frozen core, and on our test molecules r²SCAN's 2p shifts of Al, Si, P and S were on average 6 to 7% larger than all-electron PySCF's, by up to 0.6 eV, and some metals' were off by as large a share or more. A small shift whose initial- and final-state parts nearly cancel can be off by a larger one. A member with unlike atoms of an element gives the sort that its note names. Unless the quantity names an element, that atom can be of another element from one member to the next, as the one that binds comes first. Outside metals each face has its own zero, its vacuum level, so a change of binding energy between faces includes that of their potentials, and spectra wouldn't show it as it stands. Members can differ in their site and coverage, and their own records have the known errors."], "members": [{"member": "H2O", "note": "2p3/2 of surface Al bonded to 3 O, and to O of the species", "r²SCAN": 0.1, "HSE06": 0.16, "PBEsol": 0.21}, {"member": "H2O2", "note": "2p3/2 of surface Al bonded to 3 O, and to O of the species", "r²SCAN": 0.15, "HSE06": 0.22, "PBEsol": 0.25}, {"member": "N2O", "note": "2p3/2 of surface Al bonded to 3 O, and to O of the species", "r²SCAN": 0.26, "HSE06": 0.31, "PBEsol": 0.36}, {"member": "CO2", "note": "1s of surface O bonded to 3 Al, and to C of the species", "r²SCAN": 3.09, "HSE06": 3.18, "PBEsol": 2.99}], "agreement": {"margin": 0.1, "all methods": {"on_each_member's_sign": {"agree": 3, "disagree": 0, "too_close_to_tell": 1}, "on_each_pair's_order": {"agree": 4, "disagree": 0, "too_close_to_tell": 2}}, "HSE06 against r²SCAN": {"on_each_member's_sign": {"agree": 3, "disagree": 0, "too_close_to_tell": 1}, "on_each_pair's_order": {"agree": 4, "disagree": 0, "too_close_to_tell": 2}, "mean_difference": 0.0675, "mean_absolute_difference_as_percent_of_the_mean_size": 7.5, "mean_absolute_difference_in_changes_between_members_as_percent_of_their_mean_size": 1.4}, "PBEsol against r²SCAN": {"on_each_member's_sign": {"agree": 3, "disagree": 0, "too_close_to_tell": 1}, "on_each_pair's_order": {"agree": 5, "disagree": 0, "too_close_to_tell": 1}, "mean_difference": 0.0525, "mean_absolute_difference_as_percent_of_the_mean_size": 11.4, "mean_absolute_difference_in_changes_between_members_as_percent_of_their_mean_size": 6.9}}}]}